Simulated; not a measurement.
{"formula": "CaLa2Sc", "space_group": "P4/mmm", "property": "electric field gradients and quadrupole couplings", "method": {"name": "r²SCAN", "program": "dft", "known_error": "In our tests on 74 crystals, none a known magnet or with a U, 83 quadrupole couplings lay typically 10% from the measured ones, but small ones can be far off, and in four salts with nearly degenerate d orbitals Fe's Mössbauer splittings were mostly 1.6 to 3 times too large."}, "notes": ["The gradients are for atoms at rest. Vzz is the tensor's principal value of largest size. A coupling is the size of eQVzz/h, for the isotope's tabulated quadrupole moment Q (Stone, IAEA, INDC(NDS)-0833, 2021).", "The gradients are those of the magnetic state, whose order, uneven filling of the orbitals or slight distortion can give a site a gradient or an asymmetry that the structure's symmetry forbids. Where it makes a site's atoms differ, the largest is given. An NQR line leaves out the hyperfine field of that order, which would split it."], "caution": "Some of these results are doubtful; see the notes after them.", "values": {"sites": {"Ca": {"Vzz_1e21_V_per_m2": -0.8, "asymmetry": 0.0, "isotope": "43Ca", "quadrupole_coupling_size_MHz": 0.792, "highest_NQR_line_MHz": 0.17}, "La": {"Vzz_1e21_V_per_m2": 1.49, "asymmetry": 0.0, "isotope": "139La", "quadrupole_coupling_size_MHz": 7.4, "highest_NQR_line_MHz": 1.59}, "Sc": {"Vzz_1e21_V_per_m2": 1.65, "asymmetry": 0.0, "Vzz_axis": "along c", "isotope": "45Sc", "quadrupole_coupling_size_MHz": 8.76, "highest_NQR_line_MHz": 1.88}}}, "structure": {"cell": {"a": 4.059, "c": 8.777}, "sites": [["Ca", "1a", 0, 0, 0], ["La", "2h", 0.5, 0.5, 0.2858], ["Sc", "1b", 0, 0, 0.5]], "relaxed_in": "r²SCAN", "starting_structure": "a calculated one from the Alexandria database"}, "ground_state": {"method": "r²SCAN", "program": "dft", "energy_above_hull_meV_per_atom": 76, "magnetic_order": "ferromagnetic"}, "notes_on_the_results": {"notes": ["At Ca and La, a coarser mesh of k-points may change the gradient by up to a quarter, or by 0.04 × 10²¹ V/m² where it is small.", "The remaining notes are on the crystal's structure and ground state.", "DFT often gives a metal weak moments that the real one lacks, so this one's may not be real."]}, "run_times": {"this_property": ["r²SCAN single point with electric field gradients, 2 runs (4 atoms, spin-polarised): 31 s (2,700 k-points) and 40 s (7,056 k-points) on 16 vCPUs (AMD EPYC)."]}}